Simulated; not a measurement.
{"formula": "Cu2MoSe4", "space_group": "I-42m", "property": "effective masses", "method": {"name": "r²SCAN+rVV10 without spin–orbit coupling or phonons, as the bare bands' conductivity masses, averaged over each edge's carriers at 300 K", "program": "The DFT code and BoltzTraP2 26.3.1", "known_error": "In our tests against HSE06 with spin–orbit coupling, r²SCAN's mean masses were 8% off for the electrons of 12 semiconductors and 13% off for the holes of nine, which were mostly too light."}, "notes": ["A carrier's mass is the harmonic mean over directions.", "The distance to the next band is the least at one k-point, among the states within 0.1 eV of the edge.", "Coordinates of k are in the reciprocal axes of the conventional cell.", "The remaining notes are on the crystal's structure and ground state.", "r²SCAN+rVV10 puts Cu's and Ag's filled d levels too high, so such a compound's gap is typically 0.6 to 1.1 eV too narrow, and can close."], "structure": {"cell": {"a": 5.502, "c": 10.731}, "sites": [["Cu", "4c", 0, 0.5, 0], ["Mo", "2a", 0, 0, 0], ["Se", "8i", 0.2442, 0.2442, 0.1309]], "relaxed_in": "r²SCAN+rVV10", "starting_structure": "a calculated one, made by putting other elements into a structure from the Materials Project or the Crystallography Open Database and relaxing it with the learned potential PET-OMat"}, "values": {"electron_mass_mₑ": 1.6, "electron_masses_by_direction_mₑ": {"in the ab plane": 1.2, "along c": 4.4}, "electron_density_of_states_mass_mₑ": 2.1, "effective_density_of_conduction_states_at_300_K_per_cm3": 7.5e+19, "conduction_bottom_at": "zone-boundary point k = (0, 0, 1)", "distance_to_the_next_conduction_band_eV": 0.0, "hole_mass_mₑ": 0.95, "hole_masses_by_direction_mₑ": {"in the ab plane": 0.85, "along c": 1.3}, "hole_density_of_states_mass_mₑ": 1.5, "effective_density_of_valence_states_at_300_K_per_cm3": 4.7e+19, "valence_top_at": "zone-boundary point k = (0.5, 0.5, 0)", "distance_to_the_next_valence_band_eV": 0.0}, "ground_state": {"method": "r²SCAN+rVV10", "program": "dft", "energy_above_hull_meV_per_atom": 37, "magnetic_order": "none"}, "run_times": {"this_property": ["r²SCAN+rVV10 single point with band energies, 2 runs (7 atoms, 75 k-points): 8 s (bands at 11 k-points) and 16 s (bands at 46 k-points) on 4 vCPUs (AMD EPYC).", "r²SCAN+rVV10 single point with band energies, 4 runs (7 atoms, 75 k-points): from 14 s (bands at 210 k-points) to 16 s (bands at 320 k-points) on 16 vCPUs (AMD EPYC), summing to 62 s.", "BoltzTraP2, band interpolation and Boltzmann transport (7 atoms, 5 bands, 482 irreducible k-points): 19 s on 4 vCPUs (AMD EPYC).", "Together these used 19 vCPU-minutes."]}}